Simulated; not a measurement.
{"formula": "Sr6Sb3P", "space_group": "P2_1/c", "property": "spin–orbit splittings at the band edges", "method": {"name": "r²SCAN with spin–orbit coupling", "program": "dft", "known_error": "In our tests on 11 semiconductors with no atom heavier than tellurium, r²SCAN's split-off energies were typically 5% under the measured ones (in Carrier and Wei, arXiv:cond-mat/0403409), while its gaps are usually too narrow, and its spin splittings have had only one test against measurement (Sakano et al., arXiv:1205.3005)."}, "notes": ["The bands, and so the gap, were made self-consistent with spin–orbit coupling, with no atom moved.", "The crystal has an inversion, which with time reversal keeps every level twofold, so no band's spins are split.", "The remaining notes are on the crystal's structure and ground state.", "The gap in r²SCAN+rVV10 is typically 20 to 30% too narrow, by our tests."], "caution": "Some of these results are doubtful; see the notes after them.", "structure": {"cell": {"a": 7.975, "b": 8.538, "c": 13.829, "beta": 124.91}, "sites": [["Sr", "4e", 0.1312, 0.1809, 0.4355], ["Sr", "4e", 0.251, 0.6999, 0.4278], ["Sr", "4e", 0.3995, 0.0687, 0.2595], ["Sb", "2a", 0, 0, 0], ["Sb", "4e", 0.2227, 0.0772, 0.7478], ["P", "2d", 0.5, 0, 0.5]], "relaxed_in": "r²SCAN+rVV10", "starting_structure": "a calculated one from the Alexandria database"}, "values": {"r²SCAN_gap_without_the_coupling_eV": 1.28, "r²SCAN_gap_with_the_coupling_eV": 1.22, "valence_top_at": "Γ", "conduction_bottom_at": "Γ", "valence_spin_splitting_meV": 0, "valence_spin_splitting_coefficient_α_eV_Å": 0, "conduction_spin_splitting_meV": 0, "conduction_spin_splitting_coefficient_α_eV_Å": 0}, "ground_state": {"method": "r²SCAN+rVV10", "program": "dft", "energy_above_hull_meV_per_atom": 54, "magnetic_order": "none"}, "notes_on_the_results": {"notes": ["Without the coupling, the valence edge at Γ has three levels within 256 meV. With it, the second pair of levels there lies 99 meV lower than the first, and the third 297 meV lower. The closest fit to one threefold level has a split-off energy of 142 meV. That doesn't count as a value, since without the coupling another level lies only 67 meV beyond them, and may be among those pairs.", "Without the coupling, the conduction edge isn't a threefold level that lies clear of the other bands, so it gets no split-off energy."]}, "run_times": {"this_property": ["r²SCAN single point (20 atoms, 12 k-points): 16 s on 4 vCPUs (AMD EPYC).", "r²SCAN single point (20 atoms, 60 k-points): 16 s on 16 vCPUs (AMD EPYC).", "r²SCAN single point with band energies, 2 runs (20 atoms, 12 k-points): 9 s (bands at 10 k-points) and 22 s (bands at 55 k-points) on 16 vCPUs (AMD EPYC).", "r²SCAN+SOC single point with band energies (20 atoms, 12 k-points, with a search for the band edges over many further k-points): 35 s on 16 vCPUs (AMD EPYC).", "Together these used 23 vCPU-minutes."]}}